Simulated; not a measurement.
{"formula": "Zr2Ir12Si7", "space_group": "P-3", "property": "electric field gradients and quadrupole couplings", "method": {"name": "r²SCAN", "program": "dft", "known_error": "These runs use's own PAW data, which differ from the ground state's."}, "notes": ["The gradients are for atoms at rest. Vzz is the tensor's principal value of largest size. A coupling is the size of eQVzz/h, for the isotope's tabulated quadrupole moment Q (Stone, IAEA, INDC(NDS)-0833, 2021). A site's number counts its element's sites in the structure's order.", "Spin–orbit coupling is left out, which can move the gradients at and beside Ir. In our tests it moved some heavy elements' by next to nothing, and Bi's in Bi₂Se₃ by over half."], "caution": "Some of these results are doubtful; see the notes after them.", "values": {"sites": {"Zr": {"Vzz_1e21_V_per_m2": -2.05, "asymmetry": 0.0, "isotope": "91Zr", "quadrupole_coupling_size_MHz": 8.71, "highest_NQR_line_MHz": 2.61}, "Ir1": {"Vzz_1e21_V_per_m2": -11.2, "asymmetry": 0.21, "Vzz_axis": "at right angles to c (towards a neighbouring Si)", "isotope": "191Ir", "quadrupole_coupling_size_MHz": 221, "highest_NQR_line_MHz": 111}, "Ir2": {"Vzz_1e21_V_per_m2": -6.96, "asymmetry": 0.93, "Vzz_axis": "towards a neighbouring Si", "isotope": "191Ir", "quadrupole_coupling_size_MHz": 137, "highest_NQR_line_MHz": 78.0}, "Si1": {"Vzz_1e21_V_per_m2": 6.16, "asymmetry": 0.0}, "Si2": {"Vzz_1e21_V_per_m2": -2.0, "asymmetry": 0.42}}}, "structure": {"cell": {"a": 9.652, "c": 3.815}, "sites": [["Zr", "2d", "1/3", "2/3", 0.2474], ["Ir", "6g", 0.0689, 0.4476, 0.7484], ["Ir", "6g", 0.1202, 0.2657, 0.245], ["Si", "1a", 0, 0, 0], ["Si", "6g", 0.1155, 0.7082, 0.7475]], "relaxed_in": "r²SCAN", "starting_structure": "a guess, made by putting other elements into another crystal's structure, and relaxing or resizing it with learned potentials"}, "ground_state": {"method": "r²SCAN", "program": "dft", "energy_above_hull_meV_per_atom": 0, "magnetic_order": "none"}, "notes_on_the_results": {"notes": ["By Löwdin's projections in the DFT code, Ir1's d orbitals hold 8.07 electrons, and dxy + dx²−y² − (dxz + dyz)/2 − dz² is +0.05, with z along the axis of Vzz; Ir2's d orbitals hold 8.08 electrons, and dxy + dx²−y² − (dxz + dyz)/2 − dz² is −0.01, with z along the axis of Vzz. These counts move charge from anions to cations, so they compare only between sites with like neighbours, and to about 0.03 electron. A positive imbalance makes Vzz more positive, but uneven p orbitals, which aren't counted, often outweigh it.", "The gradient at Ir1 and Ir2 is less sure than the known error says.", "At Zr, Si1 and Si2, a coarser mesh of k-points may change the gradient by up to a quarter, or by 0.04 × 10²¹ V/m² where it is small.", "Where the asymmetry is near 1, Vzz's sign and axis say little."]}, "run_times": {"this_property": ["r²SCAN single point with electric field gradients (21 atoms, 648 k-points): 79 s on 16 vCPUs (Intel Xeon).", "r²SCAN single point with electric field gradients on a coarser k-mesh as a check (21 atoms, 325 k-points): 85 s on 4 vCPUs (Intel Xeon).", "r²SCAN single point (21 atoms, 325 k-points): 45 s on 16 vCPUs (Intel Xeon).", "Together these used 39 vCPU-minutes."]}}